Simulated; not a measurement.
{"formula": "Mn4CoZnN2", "space_group": "P-6m2", "property": "magnetic ground state among collinear orders", "method": {"name": "r²SCAN", "program": "dft", "known_error": "On metals of V to Ni other than oxides and halides in our tests, it told rightly whether a magnet has a net moment or is an antiferromagnet in 82 of 96, made strong magnets' net moments 14% too large on average, and gave moments to 13 of 22 that have no magnetic order. Its competing phases and elements may have used any of our builds. Put on one zero, their energies agreed within 0.13 meV per atom in nine of ten, but about one magnetic run in fifty ended in another state."}, "notes": ["The moments are spins alone, and a site's is that within a sphere whose radius is about 0.4 of its atom's shortest bond.", "A label such as Mn1 counts that element's sites, in the structure's order.", "Plain r²SCAN's moments in the antiferromagnetic metals that we tested were about right where the measured ones are large, but 1 to 2 μB too high where those are about 2 μB or less. Plain r²SCAN also gives moments, small or large, to many metals that have no magnetic order.", "r²SCAN's large moments on Mn made several metals' volumes over 5% too large in our tests."], "caution": "Some of these results are doubtful; see the notes after them.", "values": {"magnetic_order": "antiferromagnetic", "kind_of_order_is_decided_in_this_method": true, "net_moment_μB_per_formula_unit": 0.0, "site_moments_μB": {"Mn1": [3.0, -3.0], "Mn2": [3.02, -3.02], "Co": [1.69, -1.69], "Zn": [0.04, -0.04], "N": [0.04, -0.04]}, "list_of_orders": [{"order": "the ground state's order (spins opposed in 1/3 of the Co–Mn2 pairs at 2.55 Å, 2/3 of the Mn1–Mn2 pairs at 2.87 Å, none at 4.04 Å and none of the Mn1–Mn1 pairs at 4.29 Å)", "energy_meV_per_magnetic_atom": -124}, {"order": "spins opposed in 1/3 of the Co–Mn2 pairs at 2.55 Å, 2/3 of the Mn1–Mn2 pairs at 2.87 Å, none at 4.04 Å and all of the Mn1–Mn1 pairs at 4.29 Å", "energy_meV_per_magnetic_atom": -121}, {"order": "spins opposed in 2/3 of the Co–Mn2 pairs at 2.55 Å, 2/3 of the Mn1–Mn2 pairs at 2.87 Å, none at 4.04 Å and all of the Mn1–Mn1 pairs at 4.29 Å", "energy_meV_per_magnetic_atom": -92}, {"order": "spins opposed in 1/3 of the Co–Mn2 pairs at 2.55 Å, 1/3 of the Mn1–Mn2 pairs at 2.87 Å, all at 4.04 Å and all of the Mn1–Mn1 pairs at 4.29 Å", "energy_meV_per_magnetic_atom": -71}, {"order": "parallel spins", "energy_meV_per_magnetic_atom": 0}, {"order": "Co opposed to Mn (spins opposed in all of the Co–Mn2 pairs at 2.55 Å, none of the Mn1–Mn2 pairs at 2.87 Å, none at 4.04 Å and none of the Mn1–Mn1 pairs at 4.29 Å) (1.3 μB on Co)", "energy_meV_per_magnetic_atom": 155}]}, "structure": {"cell": {"a": 2.842, "c": 12.908}, "sites": [["Mn", "2g", 0, 0, 0.3337], ["Mn", "2h", "1/3", "2/3", 0.151], ["Co", "1a", 0, 0, 0], ["Zn", "1d", "1/3", "2/3", 0.5], ["N", "2i", "2/3", "1/3", 0.2456]], "relaxed_in": "r²SCAN", "starting_structure": "a calculated one from the Open Quantum Materials Database"}, "ground_state": {"method": "r²SCAN", "program": "dft", "energy_above_hull_meV_per_atom": 115}, "notes_on_the_results": {"notes": ["By their coarse meshes of k-points, the list's energies can be several meV off.", "Spins are opposed in 1/3 of the Co–Mn2 pairs at 2.55 Å and in 2/3 of the Co–Co pairs at 2.84 Å. The pairs that N bridges at over 140° are Mn–N–Mn at 4.04 Å (178°), all parallel.", "This is the lowest state found from 38 collinear starts. The list's distances and energies, per Mn or Co atom, are from rougher runs with fewer k-points, on one structure close to the final one. With the two compared states relaxed and with the full k-points, this state lies 96 meV per Mn or Co atom below parallel spins. The list leaves out further states, from −13.3 up.", "In its magnetic order, a distortion strains the crystal by up to 0.5% and shifts atoms by up to 0.08 Å, which is averaged out in the structure that is given. Before that averaging, Mn2 has 3 N (1 at 2.01 and 2 at 2.06 Å); Mn1 has 3 N (1 at 1.97 and 2 at 2.01 Å)."]}}